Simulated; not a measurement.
{"formula": "Ag4Au2Ga", "space_group": "Cmmm", "property": "plasma frequency and Fermi velocity", "method": {"name": "r²SCAN", "program": "The DFT code and BoltzTraP2 26.3.1", "known_error": "In our tests on 28 metals, its plasma frequencies missed the measured ones by 13% in the median and were mostly too high, most of all in the magnets Fe and FeSn, at 1.7 and 2.6 times the measured."}, "notes": ["BoltzTraP2 interpolated the bands from 678 irreducible k-points. The sums over the Fermi surface are at 300 K, without spin–orbit coupling. The plasma frequency is Drude's, unscreened. All electrons are taken to have one mean free path λ, which isn't calculated. Correlations that make electrons heavier are left out."], "structure": {"cell": {"a": 7.69, "b": 8.159, "c": 4.095}, "sites": [["Ag", "4e", 0.25, 0.25, 0], ["Ag", "4h", 0.3159, 0, 0.5], ["Au", "4j", 0, 0.2, 0.5], ["Ga", "2a", 0, 0, 0]], "relaxed_in": "r²SCAN", "starting_structure": "a calculated one from the Alexandria database"}, "values": {"plasma_frequency_eV": 5.94, "rms_fermi_velocity_1e5_m_per_s": 9.81, "resistivity_times_mean_free_path_1e-16_ohm_m2": 14.5, "lowest_plasma_frequency_eV": 4.7, "highest_plasma_frequency_eV": 6.76, "resistivity_times_mean_free_path_along_best_axis_1e-16_ohm_m2": 11.6, "resistivity_times_mean_free_path_along_worst_axis_1e-16_ohm_m2": 21.1}, "ground_state": {"method": "r²SCAN", "program": "dft", "energy_above_hull_meV_per_atom": 84, "magnetic_order": "none"}, "notes_on_the_results": {"notes": ["The plasma frequency is 6.76 eV along c, 6.18 along b and 4.70 along a, with a root mean square of 5.94. On their own k-mesh, these sums have 0.26 states per eV and atom at the Fermi level.", "The resistivity times λ is 11.6 × 10⁻¹⁶ Ω m² along c, 13.8 along b and 21.1 along a, with a harmonic mean of 14.5."]}, "run_times": {"this_property": ["r²SCAN single point with band energies (7 atoms, 350 k-points, bands at 111 k-points): 23 s on 4 vCPUs (Intel Xeon).", "r²SCAN single point with band energies, 4 runs (7 atoms, 350 k-points): from 8 s to 12 s (both of those: bands at 320 k-points) on 16 vCPUs, summing to 41 s.", "BoltzTraP2, band interpolation and Boltzmann transport, 3 runs (7 atoms): from 10 s (4 bands, 258 irreducible k-points) to 12 s (5 bands, 678 irreducible k-points) on 4 vCPUs (Intel Xeon), summing to 33 s.", "Together these used 15 vCPU-minutes."]}}